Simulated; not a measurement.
{"film": "amorphous In–Ga–Zn oxide (In:Ga:Zn = 4:1:1)", "defect": "one added H", "series": "Added H atoms in amorphous In–Ga–Zn oxide (In:Ga:Zn = 4:1:1), from site to site", "method": "Plane-wave PAW DFT in our DFT code, at the one k-point (¼, ¼, ¼) and at the film's own fixed lattice. r²SCAN found the structures, with the middle of a smooth cutoff at 330 eV in the searches and then at 540 eV. HSE06, DD-PBE0 and HISS are single points at those structures, at 510 eV. DD-PBE0 has 1/ε∞ = 0.257 of exact exchange, by the film's calculated ε∞, and HISS is a double range-separated hybrid. An even number of electrons was relaxed without spin, and then tested for a lower magnetic state in r²SCAN, but in the hybrids only at saddles with a narrow gap. \"HSE06, relaxed\" is no single point, but has each structure converged again in HSE06. At each charge DFT relaxed starting structures about the site, and for a full shell that stayed there a learned potential proposed more. The lowest form at the site was taken, which needn't be the lowest in the cell. Where hops were searched, it then settled, step by step, into any lower minimum that it reaches with its electrons kept, either over less than 0.2 eV or, if that minimum is no hop away, by a way no higher than its lowest hop. Values are for the settled form unless they say otherwise. H was searched throughout one sphere, of radius 3.5 Å about an O, so its forms lie at different places. At +1 it's a hydroxyl. At −1 it was searched as H⁻ on metal, and separately as a hydroxyl beside two electrons that metals trap within 4.2 Å of the H, and a level takes the lower of those in each method unless it says otherwise. That second search mostly began by drawing two metals together as the O between them made way. It had no learned potential, hops or settling, so how fast its form arises is unknown, and charge 0 wasn't started from it. A hop moves an O or H by over 1.5 Å to another site, or changes what an H is bonded to. It keeps any trapped electrons at every minimum and saddle on its way, and in r²SCAN has a barrier back of at least 0.15 eV. Its barrier is r²SCAN's highest saddle over the start, with no zero-point energy or correction for images. Where it has several, those within 0.1 eV of that one were tested too, and some lower ones, as where its prefactor is large. Its rate adds the waiting time over any of them that lengthens the wait by a quarter or more in some method. An untested one may still be the slowest. A rate is along that one way, and counts no time in any minimum but the start. A hop's end may fall further. A single hop may be undone, so these aren't the activation energies of diffusion. Climbing-image nudged elastic bands (NEBs) ran towards the likeliest neighbouring minima. A saddle was sought at each hump, and any that converged was relaxed down both sides, until saddles, or NEBs with no hump, joined the two ends, or a few rounds had run. The lowest hops found are given, with each sort of end in turn. Rates are from harmonic transition-state theory with quantum modes and no thermal expansion, times Skodje and Truhlar's tunnelling factor for a parabolic barrier. A prefactor is one saddle's rate divided by exp(−barrier/kT), so it includes the zero-point energy, which the barrier leaves out. Every method's rate has r²SCAN's prefactor, in which any other mode within 15 cm⁻¹ of zero counts as 15. The modes are the whole cell's, at the lower cutoff. Structures and charges are r²SCAN's. In, Ga and Zn count as bonded to O within 2.65, 2.35 and 2.5 Å, and to H within 2.45, 2.2 and 2.25. A bond to O is broken or made if it passes that by 0.15 Å on both sides. Coordinates are in Å from the O, the vacant site, the H or the middle of two H.", "film's_making": "The film is modelled by 7 cubic, periodic and stoichiometric cells of 174 atoms, with no surface and no hydrogen of their own. A learned potential cooled each from a melt, at 10 K/ps from 1,900 to 700 K, at no pressure. 1 more of this film's cells was dropped for beginning to crystallise. r²SCAN relaxed the cells to zero pressure, though a cube keeps a shear stress of about 1 GPa, and aged them: it put a vacancy (neutral, and +2) or a proton at each O, or a hydride beside each metal atom, relaxed, undid that and relaxed again, and kept any form that was over 0.04 eV lower with no O–O or metal–metal bond. A wider search can still find lower ones. A sputtered or ALD film isn't made so, and its structure may differ.", "known_errors": "At 34 sites r²SCAN's search was repeated with twice the effort and another seed. Of their 50 lowest barriers, 37 stayed within 0.05 eV. The rest moved by a median of 24%, and three several-fold, mostly as the defect began in another form. At the full cutoff and with opposite finite differences, 12 hops' r²SCAN prefactors moved by 0.08 of a decade (root mean square; 20%), but the harmonic approximation itself wasn't tested. Converged again in cells eight times as large, in r²SCAN at the lower cutoff, 61 barriers moved by 0.10 eV (root mean square; 12% of their mean), and most where the defect rearranges the film widely. Nine more had saddles whose filled level lay over r²SCAN's conduction edge or within 0.3 eV of it, and at least four of those ionised. Even with their electrons kept at the defect, the nine fell by 25% on average (17% in HSE06 at those structures), and two by over 75%. At the same structures, 31 r²SCAN barriers differed in VASP by 0.05 eV (root mean square; 6%). Against the RPA at the same structures, 36 barriers of defects with H were on average 12% lower in r²SCAN, and 7 to 8% in HSE06 and DD-PBE0, while HISS's scattered by 12%. For 24 of bare vacancies, the root mean square difference was 5% in HSE06 and DD-PBE0, 10% in r²SCAN and 14% in HISS. ", "lab_check": "We found no measurement of single hops in a film, or of H⁻'s, so only H⁺'s long-range diffusion was tested. For H⁺ in crystalline In₂O₃, HSE06's diffusivity at 450 °C was 6 times the measured one, within our bar of 30 times, but its activation energy was 44% (0.21 eV) too high, which misses our bar of 25%. In amorphous InGaZnO₄, HSE06's diffusivity (a geometric mean of eight cells) was off from four measured ones by a factor of 12 (from the logarithms' root mean square), within the bar of 30, being about 12 times too low at 100 °C and 19 times too high at 400. Its activation energy was 54% (0.44 eV) over the slope through those four, which misses the bar of 25%, and the other methods' were 46 to 68% over. The search was widened after the first comparison, in which HSE06 had a factor of 14 and 61%. The four are from one study, by way of a later paper's figure, of films rich in H whose ratio we took to be 1:1:1, and don't lie on one line: deuterium's slope up to 200 °C is 0.89 eV, and H's from 300 °C is 1.29. In crystalline ZnO, where we set no bar as measured slopes disagree, HSE06's diffusivity at 300 °C was about 85 times two measured ones, which traps may lower. Models of films' anneals and transistors' drift that were built on like calculations have missed their tests against measurements.", "cell": {"atoms": "In48 Ga12 Zn12 O102", "side_Å": 13.18, "film's_density_g/cm³": 6.37}, "site": "cell 3, site 165, an O that was chosen at random, apart from its cell's others", "charges": [{"charge": "+1", "start": {"hydrogen_is": "a hydroxyl", "hydrogen": [{"nearest_O_Å": 1.015, "next_O_Å": 1.57, "between_those_O_Å": 2.56, "nearest_O's_metals": "Zn at 2.05 Å (4 O), In at 2.16 Å (6 O), In at 2.16 Å (6 O)", "Bader_charge_e": 0.61}]}, "search": "19 relaxations at neighbouring places, 29 NEBs and 38 saddles", "hops": [{"hop": "the proton moves to another O", "saddles_on_the_way": 2, "H_moves_Å": [2.52], "film's_change": {"furthest_move": "In by 1.20 Å", "move_over_0.5_Å": "1 In, 2 Zn and 3 O", "bonds_broken": "2 In–O and 2 Zn–O", "bonds_made": "5 In–O and 1 Zn–O"}, "saddle": {"its_unstable_mode_moves_most": "H", "hydrogen": [{"nearest_O_Å": 0.981, "next_O_Å": 1.99, "between_those_O_Å": 2.77, "nearest_O's_metals": "Zn at 2.02 Å (4 O), Zn at 2.03 Å (4 O), In at 2.10 Å (5 O)", "Bader_charge_e": 0.6}], "atoms_within_3.5_Å_of_the_moving_H_xyz": "H 0.00 0.00 0.00; O -0.58 -0.64 -0.47; O -0.09 1.95 0.39; O 1.89 -0.30 0.79; Zn 0.70 0.79 1.86; Zn -0.73 0.66 -2.03; Zn 0.81 -1.79 -1.38; In -1.85 -1.27 1.07; O -0.57 -0.67 2.67; O -2.93 0.74 0.82; O 0.78 1.79 -2.48; O 0.07 -0.85 -3.10; O 2.50 -0.90 -1.89; In 1.29 3.09 -0.86", "imaginary_wavenumber_cm⁻¹": 267}, "end": {"hydrogen_is": "a hydroxyl", "hydrogen": [{"nearest_O_Å": 0.977, "next_O_Å": 1.99, "between_those_O_Å": 2.89, "nearest_O's_metals": "Zn at 2.09 Å (4 O), In at 2.28 Å (6 O), In at 2.40 Å (6 O)", "Bader_charge_e": 0.58}]}, "end_over_the_start_eV": {"r²SCAN": -0.15, "HSE06": -0.05, "DD-PBE0": -0.06, "HISS": 0.01, "HSE06, relaxed": -0.05}, "barrier_eV": {"r²SCAN": 0.57, "HSE06": 0.56, "DD-PBE0": 0.56, "HISS": 0.58, "HSE06, relaxed": 0.58}, "barrier's_range_across_methods": {"eV": 0.02, "percent_of_their_mean": 4}, "zero-point_change_eV": 0.01, "rates": {"100 °C": {"prefactor_THz": 0.85, "log10_of_the_rate_per_second": {"r²SCAN": 4.3, "HSE06": 4.3, "DD-PBE0": 4.3, "HISS": 4.1, "HSE06, relaxed": 4.0}, "range_in_decades": 0.3, "H's_rate_over_D's": 1.1}, "250 °C": {"prefactor_THz": 0.98, "log10_of_the_rate_per_second": {"r²SCAN": 6.5, "HSE06": 6.6, "DD-PBE0": 6.6, "HISS": 6.4, "HSE06, relaxed": 6.4}, "range_in_decades": 0.2, "H's_rate_over_D's": 1.1}, "400 °C": {"prefactor_THz": 1.1, "log10_of_the_rate_per_second": {"r²SCAN": 7.8, "HSE06": 7.8, "DD-PBE0": 7.8, "HISS": 7.7, "HSE06, relaxed": 7.7}, "range_in_decades": 0.2, "H's_rate_over_D's": 1.1}}}, {"hop": "the proton moves to another O", "saddles_on_the_way": 2, "H_moves_Å": [2.08], "film's_change": {"furthest_move": "In by 1.19 Å", "move_over_0.5_Å": "2 In and 1 O", "bonds_broken": "2 In–O", "bonds_made": "3 In–O"}, "saddle": {"its_unstable_mode_moves_most": "H", "hydrogen": [{"nearest_O_Å": 1.252, "next_O_Å": 1.26, "between_those_O_Å": 2.43, "nearest_O's_metals": "Zn at 1.97 Å (4 O), In at 2.14 Å (6 O), In at 2.24 Å (6 O)", "Bader_charge_e": 0.59}], "atoms_within_3.5_Å_of_the_moving_H_xyz": "H 0.00 0.00 0.00; O 0.57 1.09 -0.24; O -0.10 -1.08 0.63; In 1.85 -0.13 0.98; Zn -0.59 -0.07 -2.48; Zn -0.71 2.40 0.48; O -1.85 1.00 1.57; O -1.95 0.91 -1.57; O 2.16 -1.34 -0.95; In -0.88 -0.63 2.63; In 0.29 -2.86 -0.49; O 1.00 0.51 2.80; O -0.98 -1.96 -2.14; In -3.11 0.37 -0.06; O 1.22 0.73 -2.94; In 2.26 1.95 -1.43", "imaginary_wavenumber_cm⁻¹": 1317}, "end": {"hydrogen_is": "a hydroxyl", "hydrogen": [{"nearest_O_Å": 0.972, "next_O_Å": 2.4, "between_those_O_Å": 2.92, "nearest_O's_metals": "In at 2.17 Å (6 O), In at 2.25 Å (6 O), In at 2.26 Å (6 O)", "Bader_charge_e": 0.58}]}, "end_over_the_start_eV": {"r²SCAN": 0.42, "HSE06": 0.46, "DD-PBE0": 0.46, "HISS": 0.54, "HSE06, relaxed": 0.48}, "barrier_eV": {"r²SCAN": 1.02, "HSE06": 1.09, "DD-PBE0": 1.1, "HISS": 1.25, "HSE06, relaxed": 1.11}, "barrier's_range_across_methods": {"eV": 0.23, "percent_of_their_mean": 21}, "zero-point_change_eV": -0.13, "rates": {"100 °C": {"prefactor_THz": 1200.0, "log10_of_the_rate_per_second": {"r²SCAN": 1.4, "HSE06": 0.4, "DD-PBE0": 0.2, "HISS": -1.8, "HSE06, relaxed": 0.1}, "range_in_decades": 3.2, "H's_rate_over_D's": 6.6}, "250 °C": {"prefactor_THz": 230.0, "log10_of_the_rate_per_second": {"r²SCAN": 4.6, "HSE06": 3.9, "DD-PBE0": 3.8, "HISS": 2.3, "HSE06, relaxed": 3.7}, "range_in_decades": 2.2, "H's_rate_over_D's": 3.1}, "400 °C": {"prefactor_THz": 120.0, "log10_of_the_rate_per_second": {"r²SCAN": 6.5, "HSE06": 5.9, "DD-PBE0": 5.8, "HISS": 4.7, "HSE06, relaxed": 5.8}, "range_in_decades": 1.7, "H's_rate_over_D's": 2.3}}}, {"hop": "the proton moves to another O", "saddles_on_the_way": 2, "at_the_highest": "H turns on its O", "H_moves_Å": [3.33], "film's_change": {"furthest_move": "In by 1.15 Å", "move_over_0.5_Å": "1 In, 2 O and 1 Zn", "bonds_broken": "1 In–O", "bonds_made": "2 In–O and 1 Zn–O"}, "saddle": {"its_unstable_mode_moves_most": "H", "hydrogen": [{"nearest_O_Å": 0.977, "next_O_Å": 2.02, "between_those_O_Å": 2.79, "nearest_O's_metals": "In at 2.03 Å (6 O), Zn at 2.11 Å (5 O), Zn at 2.28 Å (4 O)", "Bader_charge_e": 0.58}], "atoms_within_3.5_Å_of_the_moving_H_xyz": "H 0.00 0.00 0.00; O -0.48 0.80 -0.31; Zn 1.30 0.00 -1.48; O 0.58 -1.71 -0.91; In -1.85 0.62 1.18; O 2.11 1.44 0.78; O -2.01 -1.60 0.89; O 1.53 -1.23 2.04; Zn -0.33 2.54 -1.49; O -0.42 1.13 2.74; O 0.38 1.05 -2.89; Zn 0.80 2.51 1.71; In -1.68 -2.62 -1.00; In 1.71 -2.82 0.79", "imaginary_wavenumber_cm⁻¹": 534}, "end": {"hydrogen_is": "a hydroxyl", "hydrogen": [{"nearest_O_Å": 0.978, "next_O_Å": 2.06, "between_those_O_Å": 3.02, "nearest_O's_metals": "In at 2.04 Å (6 O), Zn at 2.09 Å (5 O), Zn at 2.13 Å (5 O)", "Bader_charge_e": 0.6}]}, "end_over_the_start_eV": {"r²SCAN": 0.24, "HSE06": 0.27, "DD-PBE0": 0.27, "HISS": 0.36, "HSE06, relaxed": 0.29}, "barrier_eV": {"r²SCAN": 1.11, "HSE06": 1.13, "DD-PBE0": 1.13, "HISS": 1.2, "HSE06, relaxed": 1.16}, "barrier's_range_across_methods": {"eV": 0.09, "percent_of_their_mean": 8}, "zero-point_change_eV": -0.03, "rates": {"100 °C": {"prefactor_THz": 69.0, "log10_of_the_rate_per_second": {"r²SCAN": -1.2, "HSE06": -1.4, "DD-PBE0": -1.5, "HISS": -2.4, "HSE06, relaxed": -1.8}, "range_in_decades": 1.2, "H's_rate_over_D's": 1.3}, "250 °C": {"prefactor_THz": 68.0, "log10_of_the_rate_per_second": {"r²SCAN": 3.1, "HSE06": 3.0, "DD-PBE0": 2.9, "HISS": 2.3, "HSE06, relaxed": 2.7}, "range_in_decades": 0.9, "H's_rate_over_D's": 1.2}, "400 °C": {"prefactor_THz": 72.0, "log10_of_the_rate_per_second": {"r²SCAN": 5.5, "HSE06": 5.4, "DD-PBE0": 5.4, "HISS": 4.9, "HSE06, relaxed": 5.2}, "range_in_decades": 0.7, "H's_rate_over_D's": 1.2}}}]}, {"charge": "−1", "start": {"hydrogen_is": "H on metal", "hydrogen": [{"nearest_O_Å": 2.55, "its_metals": "Zn at 1.66 Å (3 O), In at 2.07 Å (5 O)", "Bader_charge_e": -0.45}]}, "search": "63 relaxations at neighbouring places, 25 NEBs and 32 saddles", "ionising": "It can give electrons to the conduction band, as it becomes a hydroxyl. In r²SCAN the lowest such way found has its top 0.97 eV over the start. That is only an upper bound, and has no rate, since the band lies well over its true edge at this k-point.", "hops": [{"hop": "H moves among the metals", "saddles_on_the_way": 3, "at_the_highest": "a rearrangement on the way", "H_moves_Å": [1.67], "film's_change": {"furthest_move": "In by 1.51 Å", "move_over_0.5_Å": "3 In, 4 O and 2 Zn", "bonds_broken": "3 In–O", "bonds_made": "5 In–O and 2 Zn–O"}, "saddle": {"its_unstable_mode_moves_most": "O", "hydrogen": [{"nearest_O_Å": 2.378, "its_metals": "Zn at 1.74 Å (4 O), Ga at 1.94 Å (4 O), In at 2.17 Å (5 O)", "Bader_charge_e": -0.47}], "moving_O's_metals": "Zn at 1.95 Å (4 O), In at 2.09 Å (5 O), In at 2.21 Å (5 O)", "atoms_within_3.5_Å_of_the_moving_O_xyz": "O 0.00 0.00 0.00; Zn -1.24 -0.72 1.33; In -0.87 -0.55 -1.83; In 1.23 1.73 0.60; O 0.95 0.86 2.46; In 1.40 -2.54 0.25; O -1.21 -2.50 -1.04; O -0.19 -2.41 1.71; O 2.86 0.84 -0.51; Zn 2.34 -0.23 -2.19; O -2.32 0.93 -2.07; O 0.63 -0.31 -3.23; O -3.07 -0.89 0.89; O 2.32 -2.05 -1.50; O 0.87 3.28 -0.66", "imaginary_wavenumber_cm⁻¹": 42}, "end": {"hydrogen_is": "H on metal", "hydrogen": [{"nearest_O_Å": 2.273, "its_metals": "In at 1.76 Å (5 O)", "Bader_charge_e": -0.4}]}, "end_over_the_start_eV": {"r²SCAN": 0.27, "HSE06": 0.37, "DD-PBE0": 0.38, "HISS": 0.56, "HSE06, relaxed": 0.38}, "barrier_eV": {"r²SCAN": 0.43, "HSE06": 0.41, "DD-PBE0": 0.42, "HISS": 0.51, "HSE06, relaxed": 0.42}, "barrier's_range_across_methods": {"eV": 0.09, "percent_of_their_mean": 22}, "zero-point_change_eV": -0.03, "other_saddles_that_slow_it": [{"over_r²SCAN's_highest_eV": {"r²SCAN": -0.02, "HSE06": 0.03, "DD-PBE0": 0.04, "HISS": 0.11}, "imaginary_wavenumber_cm⁻¹": 90, "zero-point_change_eV": -0.07, "prefactor_THz": {"100 °C": 10.0, "250 °C": 7.2, "400 °C": 6.3}}], "rates": {"100 °C": {"prefactor_THz": 4.6, "log10_of_the_rate_per_second": {"r²SCAN": 6.8, "HSE06": 6.7, "DD-PBE0": 6.6, "HISS": 4.7, "HSE06, relaxed": 6.7}, "range_in_decades": 2.1, "H's_rate_over_D's": 1.1}, "250 °C": {"prefactor_THz": 4.0, "log10_of_the_rate_per_second": {"r²SCAN": 8.4, "HSE06": 8.3, "DD-PBE0": 8.2, "HISS": 6.9, "HSE06, relaxed": 8.2}, "range_in_decades": 1.5, "H's_rate_over_D's": 1.0}, "400 °C": {"prefactor_THz": 3.7, "log10_of_the_rate_per_second": {"r²SCAN": 9.2, "HSE06": 9.2, "DD-PBE0": 9.1, "HISS": 8.1, "HSE06, relaxed": 9.1}, "range_in_decades": 1.1, "H's_rate_over_D's": 1.0}}, "notes": ["Its rates, and H's over D's (in r²SCAN), count the other saddle given too, while the barrier and the prefactor beside them are those of r²SCAN's highest alone. A height over it is from single points at both saddles, as the search left them, with spin tested only at a narrow gap. Relaxed HSE06 takes HSE06's."]}, {"hop": "H moves among the metals", "saddles_on_the_way": 2, "H_moves_Å": [2.92], "film's_change": {"furthest_move": "O by 1.15 Å", "move_over_0.5_Å": "5 O, 2 In and 2 Zn", "bonds_broken": "2 In–O", "bonds_made": "3 In–O and 3 Zn–O"}, "saddle": {"its_unstable_mode_moves_most": "H", "hydrogen": [{"nearest_O_Å": 2.498, "its_metals": "Zn at 1.63 Å (3 O), In at 1.90 Å (5 O)", "Bader_charge_e": -0.41}], "atoms_within_3.5_Å_of_the_moving_H_xyz": "H 0.00 0.00 0.00; Zn 0.96 0.65 1.14; In -1.04 -0.34 -1.56; O 0.02 -1.86 1.67; O -0.65 1.34 2.06; O 0.26 1.04 -2.30; O 0.62 -1.70 -1.92; O -2.51 -1.29 -0.47; O 2.62 1.13 0.11; Zn -0.80 2.85 0.78; In 1.02 -3.02 -0.53; In 1.90 2.14 -1.72; In -0.78 -0.38 3.24; In -1.95 -2.66 1.00", "imaginary_wavenumber_cm⁻¹": 42}, "end": {"hydrogen_is": "H on metal", "hydrogen": [{"nearest_O_Å": 2.366, "its_metals": "Zn at 1.80 Å (4 O), In at 1.87 Å (5 O), Zn at 2.20 Å (4 O)", "Bader_charge_e": -0.45}]}, "end_over_the_start_eV": {"r²SCAN": 0.5, "HSE06": 0.5, "DD-PBE0": 0.51, "HISS": 0.61, "HSE06, relaxed": 0.46}, "barrier_eV": {"r²SCAN": 0.72, "HSE06": 0.73, "DD-PBE0": 0.73, "HISS": 0.75, "HSE06, relaxed": 0.72}, "barrier's_range_across_methods": {"eV": 0.03, "percent_of_their_mean": 4}, "zero-point_change_eV": -0.01, "rates": {"100 °C": {"prefactor_THz": 3.2, "log10_of_the_rate_per_second": {"r²SCAN": 2.7, "HSE06": 2.7, "DD-PBE0": 2.7, "HISS": 2.4, "HSE06, relaxed": 2.8}, "range_in_decades": 0.4, "H's_rate_over_D's": 1.0}, "250 °C": {"prefactor_THz": 3.3, "log10_of_the_rate_per_second": {"r²SCAN": 5.5, "HSE06": 5.5, "DD-PBE0": 5.5, "HISS": 5.3, "HSE06, relaxed": 5.6}, "range_in_decades": 0.3, "H's_rate_over_D's": 1.0}, "400 °C": {"prefactor_THz": 3.4, "log10_of_the_rate_per_second": {"r²SCAN": 7.1, "HSE06": 7.1, "DD-PBE0": 7.1, "HISS": 6.9, "HSE06, relaxed": 7.1}, "range_in_decades": 0.2, "H's_rate_over_D's": 1.0}}}]}], "note_on_the_runs": "A run of rough relaxations has up to four, with the time of all and the steps of the longest.", "run_times": ["rough r²SCAN relaxations of a search, in our DFT code, 22 runs (175 atoms): 99 to 685 s each on 8 vCPUs (AMD EPYC).", "rough r²SCAN bands, with their saddles and descents, in our DFT code, 54 runs (175 atoms): 119 to 2,191 s each on 8 vCPUs (AMD EPYC).", "r²SCAN saddle search and single point, in our DFT code, 6 runs (175 atoms): 351 to 576 s each on 8 vCPUs (AMD EPYC).", "single points in HSE06, DD-PBE0, HISS, with the search for lower states, in our DFT code, 10 runs (175 atoms): 40 to 68 s each on one H200.", "HSE06 saddle search and single point, in our DFT code, 5 runs (175 atoms): 29 to 37 s each on one H200.", "r²SCAN relaxation and single point, in our DFT code, 5 runs (175 atoms): 223 to 329 s each on 8 vCPUs (AMD EPYC).", "HSE06 relaxation and single point, in our DFT code, 5 runs (175 atoms): 23 to 32 s each on one H200.", "the whole cell's rough r²SCAN force constants, by finite differences, in our DFT code, 7 runs (175 atoms): 195 to 245 s each on one H200.", "the whole cell's rough r²SCAN force constants, by finite differences, in our DFT code (175 atoms): 212 s on one H100.", "single points in r²SCAN, HSE06, DD-PBE0, HISS, with the search for lower states, in our DFT code, 2 runs (175 atoms): 43 to 65 s each on one H100."]}